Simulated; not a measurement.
{"formula": "Rb3KBr4", "space_group": "Pm-3m", "property": "spin–orbit splittings at the band edges", "method": {"name": "r²SCAN with spin–orbit coupling", "program": "dft", "known_error": "In our tests on 11 semiconductors with no atom heavier than tellurium, r²SCAN's split-off energies were typically 5% under the measured ones (in Carrier and Wei, arXiv:cond-mat/0403409), while its gaps are usually too narrow, and its spin splittings have had only one test against measurement (Sakano et al., arXiv:1205.3005)."}, "notes": ["The bands, and so the gap, were made self-consistent with spin–orbit coupling, with no atom moved.", "The crystal has an inversion, which with time reversal keeps every level twofold, so no band's spins are split.", "The remaining notes are on the crystal's structure and ground state.", "The gap of a halide in r²SCAN+rVV10 is typically 25 to 35% too narrow, by our tests."], "structure": {"cell": {"a": 6.781}, "sites": [["Rb", "3c", 0, 0.5, 0.5], ["K", "1a", 0, 0, 0], ["Br", "1b", 0.5, 0.5, 0.5], ["Br", "3d", 0.5, 0, 0]], "relaxed_in": "r²SCAN+rVV10", "starting_structure": "a calculated one from the Open Quantum Materials Database"}, "values": {"r²SCAN_gap_without_the_coupling_eV": 4.99, "r²SCAN_gap_with_the_coupling_eV": 4.83, "valence_top_at": "Γ", "conduction_bottom_at": "Γ", "valence_spin_splitting_meV": 0, "valence_spin_splitting_coefficient_α_eV_Å": 0, "conduction_spin_splitting_meV": 0, "conduction_spin_splitting_coefficient_α_eV_Å": 0}, "ground_state": {"method": "r²SCAN+rVV10", "program": "dft", "energy_above_hull_meV_per_atom": 9, "magnetic_order": "none"}, "notes_on_the_results": {"notes": ["Without the coupling, the valence edge at Γ has three levels within 1.0 meV. With it, the second pair of levels there lies under 1 meV lower than the first, and the third 155 meV lower. The closest fit to one threefold level has a split-off energy of 155 meV. That doesn't count as a value, since without the coupling another level lies only 156 meV beyond them, and may be among those pairs.", "Without the coupling, the conduction edge isn't a threefold level that lies clear of the other bands, so it gets no split-off energy.", "The remaining notes are on the crystal's structure and ground state.", "The crystal's relaxation began in space group Pm with 8 atoms in the primitive cell, and ended within 0.03 Å of the higher symmetry of space group Pm-3m."]}, "run_times": {"this_property": ["r²SCAN single point, 2 runs (8 atoms): 10 s (36 k-points) and 21 s (128 k-points) on 4 vCPUs (Intel Xeon).", "r²SCAN single point with band energies (8 atoms, 36 k-points, bands at 84 k-points): 9 s on 16 vCPUs (Intel Xeon).", "r²SCAN single point with band energies (8 atoms, 36 k-points, bands at 5 k-points): 11 s on 4 vCPUs (Intel Xeon).", "r²SCAN+SOC single point with band energies (8 atoms, 36 k-points, with a search for the band edges over many further k-points): 18 s on 16 vCPUs (Intel Xeon).", "Together these used 10 vCPU-minutes."]}}